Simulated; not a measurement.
{"formula": "PdAgSn", "space_group": "P4/nmm", "property": "Mössbauer parameters", "of": {"nucleus": "119Sn"}, "method": {"name": "r²SCAN", "program": "dft", "known_error": "In our tests its isomer shifts missed 27 measured ones by 0.12 mm/s on average, and its splittings were typically a quarter off, and too large for tin(II)."}, "notes": ["The parameters are for atoms at rest. Velocities are for the γ ray of 23.87 keV. The splitting has the sign of eQVzz, for the excited level's tabulated quadrupole moment Q of −132 mb (Stone, IAEA, INDC(NDS)-0833, 2021).", "The isomer shift is against CaSnO₃ or SnO₂, from the density at the nucleus by a straight line that is fitted to the measured shifts of 27 sites. How well it ranks similar crystals hasn't been tested.", "Spin–orbit coupling is left out, which can move the gradients at and beside Sn. In our tests it moved some heavy elements' by next to nothing, and Bi's in Bi₂Se₃ by over half."], "values": {"sites": {"Sn": {"isomer_shift_mm_per_s": 2.05, "quadrupole_splitting_mm_per_s": 0.63, "Vzz_1e21_V_per_m2": -7.6, "asymmetry": 0, "Vzz_axis": "along c (along its bonds to Ag and Pd)"}}}, "structure": {"origin_choice": 2, "cell": {"a": 3.556, "c": 8.73}, "sites": [["Pd", "2c", 0.25, 0.25, 0.091], ["Ag", "2c", 0.25, 0.25, 0.4254], ["Sn", "2c", 0.25, 0.25, 0.774]], "relaxed_in": "r²SCAN", "starting_structure": "a calculated one from the Alexandria database"}, "ground_state": {"method": "r²SCAN", "program": "dft", "energy_above_hull_meV_per_atom": 122, "magnetic_order": "none"}, "notes_on_the_results": {"notes": ["By Löwdin's projections, Sn's valence shell holds 1.54 s and 2.78 p electrons, of which the p orbital along the axis of Vzz holds 1.05 electrons, and the two across it 0.86 each on average. These counts move charge from anions to cations, so they compare only between sites with like neighbours, and to about 0.03 electron. In our tests an imbalance of under 0.2 electron followed the gradient poorly. In a few test crystals an s electron was worth about +3.6 mm/s of shift, and a p electron −0.4."]}, "run_times": {"this_property": ["r²SCAN single point with electric field gradients (6 atoms, 3,584 k-points): 31 s on 16 vCPUs (Intel Xeon).", "r²SCAN single point with electric field gradients (6 atoms, 1,620 k-points): 55 s on 4 vCPUs (Intel Xeon).", "r²SCAN single point (6 atoms, 768 k-points): 23 s on 4 vCPUs (Intel Xeon).", "Together these used 13 vCPU-minutes."]}}